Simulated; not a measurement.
{"formula": "Hf2CoRhAs2", "space_group": "Pm", "property": "electric field gradients and quadrupole couplings", "method": {"name": "r²SCAN", "program": "dft", "known_error": "In our tests on 74 crystals, 83 quadrupole couplings of various elements lay typically 10% from the measured ones, and within 25% four times in five, though small ones can be far off."}, "notes": ["The gradients are for atoms at rest. Vzz is the tensor's principal value of largest size. A coupling is the size of eQVzz/h, for the isotope's tabulated quadrupole moment Q (Stone, IAEA, INDC(NDS)-0833, 2021). A site's number counts its element's sites in the structure's order.", "Spin–orbit coupling is left out, which can move the gradients at and beside Hf. In our tests it moved some heavy elements' by next to nothing, and Bi's in Bi₂Se₃ by over half.", "The remaining notes are on the crystal's structure and ground state.", "r²SCAN puts the magnetic metals Cr, Fe and Co too low in energy beside many of their compounds, so one that has been made can seem unstable, most of all where that element is among its competing phases."], "caution": "Some of these results are doubtful; see the notes after them.", "values": {"sites": {"Hf1": {"Vzz_1e21_V_per_m2": 1.28, "asymmetry": 0.62, "isotope": "177Hf", "quadrupole_coupling_size_MHz": 104, "highest_NQR_line_MHz": 21.5}, "Hf2": {"Vzz_1e21_V_per_m2": -1.05, "asymmetry": 0.1, "isotope": "177Hf", "quadrupole_coupling_size_MHz": 85.8, "highest_NQR_line_MHz": 18.4}, "Hf3": {"Vzz_1e21_V_per_m2": 1.31, "asymmetry": 0.01, "isotope": "177Hf", "quadrupole_coupling_size_MHz": 107, "highest_NQR_line_MHz": 22.9}, "Hf4": {"Vzz_1e21_V_per_m2": 1.4, "asymmetry": 0.79, "isotope": "177Hf", "quadrupole_coupling_size_MHz": 114, "highest_NQR_line_MHz": 22.8}, "Hf5": {"Vzz_1e21_V_per_m2": -1.36, "asymmetry": 0.04, "isotope": "177Hf", "quadrupole_coupling_size_MHz": 111, "highest_NQR_line_MHz": 23.7}, "Hf6": {"Vzz_1e21_V_per_m2": 1.04, "asymmetry": 0.82, "isotope": "177Hf", "quadrupole_coupling_size_MHz": 84.7, "highest_NQR_line_MHz": 16.8}, "Hf7": {"Vzz_1e21_V_per_m2": -1.5, "asymmetry": 0.7, "isotope": "177Hf", "quadrupole_coupling_size_MHz": 122, "highest_NQR_line_MHz": 24.8}, "Hf8": {"Vzz_1e21_V_per_m2": -0.84, "asymmetry": 0.37, "isotope": "177Hf", "quadrupole_coupling_size_MHz": 68.4, "highest_NQR_line_MHz": 14.4}, "Co1": {"Vzz_1e21_V_per_m2": -0.38, "asymmetry": 0.13, "isotope": "59Co", "quadrupole_coupling_size_MHz": 3.88, "highest_NQR_line_MHz": 0.83}, "Co2": {"Vzz_1e21_V_per_m2": -0.54, "asymmetry": 0.03, "isotope": "59Co", "quadrupole_coupling_size_MHz": 5.49, "highest_NQR_line_MHz": 1.18}, "Co3": {"Vzz_1e21_V_per_m2": -1.91, "asymmetry": 0.26, "isotope": "59Co", "quadrupole_coupling_size_MHz": 19.4, "highest_NQR_line_MHz": 4.14}, "Co4": {"Vzz_1e21_V_per_m2": -1.69, "asymmetry": 0.08, "isotope": "59Co", "quadrupole_coupling_size_MHz": 17.1, "highest_NQR_line_MHz": 3.67}, "Rh1": {"Vzz_1e21_V_per_m2": 1.79, "asymmetry": 0.19}, "Rh2": {"Vzz_1e21_V_per_m2": 2.03, "asymmetry": 0.02}, "Rh3": {"Vzz_1e21_V_per_m2": -0.31, "asymmetry": 0.4}, "Rh4": {"Vzz_1e21_V_per_m2": 0.55, "asymmetry": 0.35}, "As1": {"Vzz_1e21_V_per_m2": -1.32, "asymmetry": 0.35, "Vzz_axis": "at 13° to its shortest bond (to Co)", "isotope": "75As", "quadrupole_coupling_size_MHz": 9.93, "highest_NQR_line_MHz": 5.06}, "As2": {"Vzz_1e21_V_per_m2": 1.92, "asymmetry": 0.63, "Vzz_axis": "at 51° to its shortest bond (to Co)", "isotope": "75As", "quadrupole_coupling_size_MHz": 14.4, "highest_NQR_line_MHz": 7.69}, "As3": {"Vzz_1e21_V_per_m2": -1.85, "asymmetry": 0.37, "Vzz_axis": "along b", "isotope": "75As", "quadrupole_coupling_size_MHz": 13.9, "highest_NQR_line_MHz": 7.1}, "As4": {"Vzz_1e21_V_per_m2": -0.78, "asymmetry": 0.58, "Vzz_axis": "along b", "isotope": "75As", "quadrupole_coupling_size_MHz": 5.89, "highest_NQR_line_MHz": 3.1}, "As5": {"Vzz_1e21_V_per_m2": -1.45, "asymmetry": 0.51, "Vzz_axis": "towards a neighbouring Rh", "isotope": "75As", "quadrupole_coupling_size_MHz": 10.9, "highest_NQR_line_MHz": 5.7}, "As6": {"Vzz_1e21_V_per_m2": 1.19, "asymmetry": 0.19, "Vzz_axis": "towards a neighbouring Co", "isotope": "75As", "quadrupole_coupling_size_MHz": 8.98, "highest_NQR_line_MHz": 4.52}, "As7": {"Vzz_1e21_V_per_m2": -2.48, "asymmetry": 0.33, "Vzz_axis": "along c (towards a neighbouring Rh)", "isotope": "75As", "quadrupole_coupling_size_MHz": 18.7, "highest_NQR_line_MHz": 9.51}, "As8": {"Vzz_1e21_V_per_m2": -2.04, "asymmetry": 0.34, "Vzz_axis": "at 89° to its shortest bond (to Co)", "isotope": "75As", "quadrupole_coupling_size_MHz": 15.3, "highest_NQR_line_MHz": 7.8}}}, "structure": {"cell": {"a": 7.255, "b": 4.17, "c": 13.868, "beta": 99.71}, "sites": [["Hf", "1a", 0, 0, 0], ["Hf", "1a", 0.2408, 0, 0.7483], ["Hf", "1a", 0.4885, 0, 0.4874], ["Hf", "1a", 0.7522, 0, 0.2482], ["Hf", "1b", 0.2362, 0.5, 0.246], ["Hf", "1b", 0.4806, 0.5, 0.9935], ["Hf", "1b", 0.7388, 0.5, 0.7443], ["Hf", "1b", 0.9896, 0.5, 0.4877], ["Co", "1a", 0.0569, 0, 0.1851], ["Co", "1a", 0.3006, 0, 0.9333], ["Co", "1a", 0.8046, 0, 0.4294], ["Co", "1b", 0.3015, 0.5, 0.428], ["Rh", "1a", 0.5504, 0, 0.6793], ["Rh", "1b", 0.0521, 0.5, 0.6806], ["Rh", "1b", 0.5553, 0.5, 0.1835], ["Rh", "1b", 0.8038, 0.5, 0.9344], ["As", "1a", 0.1182, 0, 0.3686], ["As", "1a", 0.3583, 0, 0.1186], ["As", "1a", 0.6056, 0, 0.8722], ["As", "1a", 0.8625, 0, 0.6102], ["As", "1b", 0.1228, 0.5, 0.8729], ["As", "1b", 0.3608, 0.5, 0.6095], ["As", "1b", 0.6179, 0.5, 0.3729], ["As", "1b", 0.8776, 0.5, 0.1249]], "relaxed_in": "r²SCAN", "starting_structure": "a calculated one from the Open Quantum Materials Database"}, "ground_state": {"method": "r²SCAN", "program": "dft", "energy_above_hull_meV_per_atom": 16, "magnetic_order": "none"}, "notes_on_the_results": {"notes": ["By Löwdin's projections, As2's p orbital along the axis of Vzz holds 1.26 electrons, and the two across it 1.28 each on average; As7's p orbital along the axis of Vzz holds 1.29 electrons, and the two across it 1.27 each on average; As8's p orbital along the axis of Vzz holds 1.29 electrons, and the two across it 1.27 each on average. These counts move charge from anions to cations, so they compare only between sites with like neighbours, and to about 0.03 electron. In our tests an imbalance of under 0.2 electron followed the gradient poorly.", "Where the asymmetry is near 1, Vzz's sign and axis say little.", "The remaining notes are on the crystal's structure and ground state.", "At its size, the gap in r²SCAN is typically 20 to 40% too narrow, by our tests, and can be under half the real one."]}, "run_times": {"this_property": ["r²SCAN single point with electric field gradients (24 atoms, 100 k-points): 1.8 min on 16 vCPUs (Intel Xeon).", "r²SCAN single point (24 atoms, 100 k-points): 2.0 min on 16 vCPUs (Intel Xeon).", "Together these used 61 vCPU-minutes."]}}